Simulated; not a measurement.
{"reaction": "PCl2I → PCl2 + I", "what": "Loss of I from dichloroiodophosphine as a radical, in the gas", "about": "Each species is calculated as one uncharged molecule in vacuum, in its lowest form found, whatever its form in a real solid, liquid or vapour. Molecules are chosen to fill series, and some have never been made.", "series": ["Loss of I from MCl2I as a radical, in the gas", "Loss of X from PCl2X as a radical, in the gas", "Loss of I from PIZ2 as a radical, in the gas"], "method": {"program": "The DFT code, in Gaussian basis sets, with all electrons and scalar relativity (X2C).", "structures": "Shapes, conformers and spins were searched with the learned potential OrbMol-v2. The lowest few of each spin were then relaxed in PBE0-D3(BJ), which also gave the harmonic vibrations. That used x2c-TZVPPall on C and H, and the energies' basis on other atoms.", "energies": "Single points on those structures, each with a search for lower electronic states, in x2c-TZVPPall (quadruple zeta from K on) with added diffuse functions, and with no counterpoise correction. Open shells are unrestricted, and so is a singlet where that lowers it. Each species has the spin that is lowest in ωB97M-V, which is the main method. ωB97M(2) is a double hybrid.", "CCSD(T)": "On restricted Hartree–Fock orbitals, in x2c-TZVPPall, plus MP2's change on going to x2c-QZVPPall with added diffuse functions. Hf to Hg instead have cc-pwCVTZ-PP and cc-pwCVQZ-PP, with core potentials. The valence is correlated, with any shells just under it, and the rest is frozen. It isn't extrapolated to a complete basis.", "thermal_terms": "An ideal gas at 1 bar, of rigid rotors with PBE0-D3(BJ)'s unscaled harmonic vibrations. The entropy of modes under about 100 cm⁻¹ is damped by Grimme's formula. Only one conformer counts, so entropies and free energies of floppy molecules are rough. All the methods share these terms, and the spin–orbit shift.", "charges_and_bond_orders": "Intrinsic charges and spin populations come from the DFT code's own form of intrinsic atomic orbitals, and bond orders are Wiberg–Mayer indices in similar orbitals.", "spin_orbit_coupling": "Its shift is that of self-consistent two-component PBE0, in a triple-zeta basis with spin–orbit core potentials on heavy atoms. A light degenerate radical has its first-order lowering instead, and a free F, Cl or Br atom has its hydride's shift plus that lowering (an atom's from the DFT code's built-in PBE atom)."}, "check_against_measurements": "On 36 measured main-group bond enthalpies (nearly all to H, halogens or alkyls, and none of them to Ga or In), ωB97M-V is off by a mean of 10 kJ/mol (3.1%), and passes the marks that were set beforehand. Its changes between like molecules are 18% off, and 40 of the 40 clear ones have the right sign. The other methods' mean errors are PBE0-D3(BJ) 4.7% on 39, r²SCAN-D4 5.4% on 39, ωB97M(2) 3.3%, CCSD(T) 3.3% on 38. Cases that the two ωB97M functionals were probably fitted to don't count for those.", "check_of_the_search": "Of 139 random reactions that were searched again, with 2.5 times the effort and other random starts, 0 of 263 species and 2 of 32 saddles came out over 4 kJ/mol lower. The largest fall in a barrier was 41 kJ/mol (13%). The reaction enthalpies moved by a mean of 0.1 kJ/mol (0.04%). That leaves out 1 whose repeat hadn't ended.", "products_less_reactants": {"enthalpy_at_298_K_kJ_per_mol": {"ωB97M-V": 177.8, "PBE0-D3(BJ)": 187.3, "r²SCAN-D4": 183.2, "ωB97M(2)": 187.6, "CCSD(T)": 183.4}, "agreement": "The 5 values agree on its sign. They span 10 kJ/mol, or 6% of ωB97M-V's.", "its_parts_kJ_per_mol": {"ωB97M-V electronic energy": 210.2, "spin–orbit shift": -30.6, "PBE0-D3(BJ) zero-point energy": -3.6, "heating to 298 K": 1.7}, "PBE0-D3(BJ)_entropy_at_298_K_J_per_mol_K": 127, "ωB97M-V_Gibbs_energy_at_1_bar_kJ_per_mol": {"298 K": 140, "500 K": 114, "700 K": 89}, "D3(BJ)_dispersion's_part_of_PBE0's_value_kJ_per_mol": 9.3}, "the_broken_bond_in_PBE0-D3(BJ)": {"ligand": "I", "distances_Å": {"P–I": 2.451}, "bond_order": 0.99, "relaxed_force_constant_N_per_m": 158, "ligand's_intrinsic_charge_e": -0.09, "ligand's_Bader_charge_e": -0.14, "electronic_energy_to_part_the_unrelaxed_fragments_kJ_per_mol": 220, "their_relaxation_afterwards_kJ_per_mol": {"the rest": -1, "the ligand": 0}}, "ceilings_on_the_rate": {"method": "A rough ceiling, as no path was searched: the equilibrium constant, times the rate at which the two products would rejoin if every collision of hard spheres 5 Å across did so, and at most kT/h. A barrier to rejoining, a change of spin or the need to line up makes the real rate lower, perhaps by powers of ten. It's the forward rate alone, in the high-pressure limit, so a small molecule at a reactor's pressure can be far slower, and a surface far faster. The rates aren't checked against measurements, and an error of 10 kJ/mol changes one 8-fold at 300 °C. The methods share their entropies, whose error can be tenfold too, and isn't in the spread.", "200 °C": {"log10_of_the_rate_per_s": {"ωB97M-V": -3.3, "PBE0-D3(BJ)": -4.3, "r²SCAN-D4": -3.9, "ωB97M(2)": -4.4, "CCSD(T)": -3.9}, "spread_across_methods_in_powers_of_ten": 1.1, "in_ωB97M-V": {"set_by": "the products' parting", "ΔH_kJ_per_mol": 177, "log10_of_the_prefactor_of_exp(−ΔH/RT)_per_s": 16.3}}, "300 °C": {"log10_of_the_rate_per_s": {"ωB97M-V": 0.1, "PBE0-D3(BJ)": -0.8, "r²SCAN-D4": -0.4, "ωB97M(2)": -0.8, "CCSD(T)": -0.4}, "spread_across_methods_in_powers_of_ten": 0.9, "in_ωB97M-V": {"set_by": "the products' parting", "ΔH_kJ_per_mol": 177, "log10_of_the_prefactor_of_exp(−ΔH/RT)_per_s": 16.2}}, "400 °C": {"log10_of_the_rate_per_s": {"ωB97M-V": 2.5, "PBE0-D3(BJ)": 1.7, "r²SCAN-D4": 2.1, "ωB97M(2)": 1.7, "CCSD(T)": 2.0}, "spread_across_methods_in_powers_of_ten": 0.8, "in_ωB97M-V": {"set_by": "the products' parting", "ΔH_kJ_per_mol": 177, "log10_of_the_prefactor_of_exp(−ΔH/RT)_per_s": 16.2}}}, "species": [{"species": "PCl2I", "name": "dichloroiodophosphine", "formula": "Cl2IP", "spin": "singlet", "starts_relaxed": {"by the learned potential": 16, "by DFT, until clearly higher": 3}, "in_PBE0-D3(BJ)": {"bonds_to_the_centre": [{"ligand": "Cl", "count": 2, "distances_Å": {"P–Cl": 2.049}, "bond_order": 0.94, "relaxed_force_constant_N_per_m": 243, "ligand's_intrinsic_charge_e": -0.23}, {"ligand": "I", "count": 1, "distances_Å": {"P–I": 2.451}, "bond_order": 0.99, "relaxed_force_constant_N_per_m": 158, "ligand's_intrinsic_charge_e": -0.09}], "angles_degrees": {"Cl–P–Cl": [101], "Cl–P–I": [101]}, "centre's_charge_e": {"intrinsic": 0.55, "Bader": 1.24}, "dipole_moment_D": 0.39, "highest_filled_level_eV": -7.76, "orbital_gap_eV": 5.45, "zero_point_energy_kJ_per_mol": 11.1, "entropy_at_298_K_J_per_mol_K": 342, "strongest_harmonic_infrared_bands_[cm⁻¹,km/mol]": [[355, 54], [505, 206]], "atoms_Å": "P 0.000 0.000 0.000; Cl -1.376 -0.713 -1.340; Cl 1.676 0.064 -1.177; I -0.609 2.372 0.104"}}, {"species": "PCl2", "name": "phosphorus dichloride", "formula": "Cl2P", "spin": "doublet", "⟨S²⟩_in_ωB97M-V": 0.753, "starts_relaxed": {"by the learned potential": 8, "by DFT, until clearly higher": 3}, "in_PBE0-D3(BJ)": {"bonds_to_the_centre": [{"ligand": "Cl", "count": 2, "distances_Å": {"P–Cl": 2.034}, "bond_order": 1.05, "relaxed_force_constant_N_per_m": 269, "ligand's_intrinsic_charge_e": -0.21}], "angles_degrees": {"Cl–P–Cl": [102]}, "centre's_charge_e": {"intrinsic": 0.42, "Bader": 1.13}, "centre's_intrinsic_spin_population": 0.84, "dipole_moment_D": 0.57, "highest_filled_level_eV": -6.64, "orbital_gap_eV": 3.46, "zero_point_energy_kJ_per_mol": 7.6, "entropy_at_298_K_J_per_mol_K": 287, "strongest_harmonic_infrared_bands_[cm⁻¹,km/mol]": [[207, 1], [524, 145], [534, 38]], "atoms_Å": "P 0.000 0.000 0.000; Cl -0.631 -0.293 1.912; Cl 1.690 -1.129 -0.078"}}, {"species": "I", "name": "iodine atom", "formula": "I", "smiles": "[I]", "spin": "doublet", "⟨S²⟩_in_ωB97M-V": 0.753}], "run_times": ["search over shapes, conformers and spins, with the learned potential OrbMol-v2, 2 runs (3 to 4 atoms): 11 to 20 s each on 4 vCPUs (AMD EPYC).", "PBE0-D3(BJ) relaxations and vibrations, in the DFT code, 3 runs (1 to 4 atoms): 6 to 181 s each on 4 vCPUs (AMD EPYC).", "single points in four functionals, with PBE0's charges and bond orders, in the DFT code, 3 runs (1 to 4 atoms): 7 to 39 s each on 4 vCPUs (AMD EPYC).", "PBE0 single points without and with spin–orbit coupling, in the DFT code, 3 runs (1 to 4 atoms): 4 to 24 s each on 4 vCPUs (AMD EPYC).", "CCSD(T) in a triple-zeta basis, and MP2 in a quadruple-zeta one, in the DFT code (4 atoms): 19 s on 8 vCPUs (AMD EPYC).", "CCSD(T) in a triple-zeta basis, and MP2 in a quadruple-zeta one, in the DFT code, 2 runs (1 to 3 atoms): 5 to 9 s each on 4 vCPUs (AMD EPYC).", "PBE0-D3(BJ) single points of the two unrelaxed fragments, in the DFT code (3 atoms): 7 s on 4 vCPUs (AMD EPYC)."]}